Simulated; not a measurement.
{"formula": "Hf3NiPt2Zn3", "space_group": "P-62m", "property": "Bader charges", "method": {"name": "r²SCAN, with Bader's analysis of the density", "program": "our DFT code", "known_error": "In our tests on over 100 crystals, our DFT code's and VASP's mean charges of an element differed by 0.01 e in the median, and by about 0.3 e at most, in perchlorates, where our DFT code's match a calculation with all the electrons."}, "notes": ["A Bader charge is not an oxidation state: in a salt it's usually smaller, and in an alloy it also counts how the atoms share the space.", "Our own script averages the atoms' charges, and gives any maximum of the density on a bond between two like atoms of a non-metal or metalloid to those atoms.", "Electrons between the atoms, as in an electride, count as an atom's unless the density has a maximum there.", "The values leave out spin–orbit coupling."], "structure": {"cell": {"a": 7.055, "c": 3.427}, "sites": [["Hf", "3f", 0.3936, 0, 0], ["Ni", "1a", 0, 0, 0], ["Pt", "2d", "1/3", "2/3", 0.5], ["Zn", "3g", 0.7492, 0, 0.5]], "relaxed_in": "r²SCAN", "starting_structure": "a calculated one from the Open Quantum Materials Database"}, "values": {"mean_charges_e": {"Hf": 1.76, "Ni": -0.92, "Pt": -2.01, "Zn": -0.11}, "mean_basin_volumes_Å3": {"Hf": 13.5, "Ni": 15.5, "Pt": 23.9, "Zn": 14.6}}, "ground_state": {"method": "r²SCAN", "program": "our DFT code", "energy_above_hull_meV_per_atom": 23, "magnetic_order": "none"}, "run_times": {"this_property": ["Our DFT code, r²SCAN single point with Bader charges (9 atoms, 735 k-points): 97 s on 4 vCPUs (Intel Xeon)."]}}